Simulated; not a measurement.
{"formula": "CaMg14Bi", "space_group": "Amm2", "property": "plasma frequency and Fermi velocity", "method": {"name": "r²SCAN", "program": "The DFT code and BoltzTraP2 26.3.1", "known_error": "In our tests on 28 metals, its plasma frequencies missed the measured ones by 13% in the median and were mostly too high, most of all in the magnets Fe and FeSn, at 1.7 and 2.6 times the measured."}, "notes": ["BoltzTraP2 interpolated the bands from 4992 irreducible k-points. The sums over the Fermi surface are at 300 K, without spin–orbit coupling. The plasma frequency is Drude's, unscreened. All electrons are taken to have one mean free path λ, which isn't calculated. Correlations that make electrons heavier are left out."], "caution": "The crystal's structure or ground state is in some doubt; see the notes after the results.", "structure": {"cell": {"a": 10.539, "b": 6.358, "c": 11.412}, "sites": [["Ca", "2a", 0, 0, 0], ["Mg", "2b", 0.5, 0, 0.0014], ["Mg", "2b", 0.5, 0, 0.5038], ["Mg", "4c", 0.2479, 0, 0.6672], ["Mg", "4c", 0.2579, 0, 0.1666], ["Mg", "4d", 0, 0.2455, 0.2497], ["Mg", "4e", 0.5, 0.2477, 0.7501], ["Mg", "8f", 0.2622, 0.2493, 0.9122], ["Bi", "2a", 0, 0, 0.4938]], "relaxed_in": "r²SCAN", "starting_structure": "a calculated one from the Alexandria database"}, "values": {"plasma_frequency_eV": 4.24, "rms_fermi_velocity_1e5_m_per_s": 6.44, "resistivity_times_mean_free_path_1e-16_ohm_m2": 19.0, "lowest_plasma_frequency_eV": 3.78, "highest_plasma_frequency_eV": 4.48, "resistivity_times_mean_free_path_along_best_axis_1e-16_ohm_m2": 17.2, "resistivity_times_mean_free_path_along_worst_axis_1e-16_ohm_m2": 23.2}, "ground_state": {"method": "r²SCAN", "program": "dft", "energy_above_hull_meV_per_atom": 99, "magnetic_order": "none"}, "notes_on_the_results": {"notes": ["The plasma frequency is 4.48 eV along c, 4.42 along b and 3.78 along a, with a root mean square of 4.24. On their own k-mesh, these sums have 0.40 states per eV and atom at the Fermi level.", "The resistivity times λ is 17.2 × 10⁻¹⁶ Ω m² along c, 17.7 along b and 23.2 along a, with a harmonic mean of 19.0.", "The remaining notes are on the crystal's structure and ground state.", "Learned potentials relaxed some other structures of this formula and put them higher, and DFT didn't calculate them, so one may still be lower."]}, "run_times": {"this_property": ["r²SCAN single point with band energies, 13 runs (16 atoms, 120 k-points): from 14 s (bands at 52 k-points) to 4.0 min (bands at 1,745 k-points) on 16 vCPUs, summing to 16 min.", "BoltzTraP2, band interpolation and Boltzmann transport, 5 runs (16 atoms): from 4 s (8 bands, 52 irreducible k-points) to 22 s (9 bands, 1,745 irreducible k-points) on 4 vCPUs (AMD EPYC), summing to 45 s.", "BoltzTraP2, band interpolation and Boltzmann transport (16 atoms, 9 bands, 4,992 irreducible k-points): 91 s on 32 vCPUs (AMD EPYC).", "Together these used 5.1 vCPU-hours."]}}